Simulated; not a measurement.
{"formula": "V3Fe4Zn", "space_group": "R-3m", "property": "plasma frequency and Fermi velocity", "method": {"name": "r²SCAN", "program": "The DFT code and BoltzTraP2 26.3.1", "known_error": "In our tests on 28 metals, its plasma frequencies missed the measured ones by 13% in the median and were mostly too high, most of all in the magnets Fe and FeSn, at 1.7 and 2.6 times the measured."}, "notes": ["BoltzTraP2 interpolated the bands from 1513 irreducible k-points. The sums over the Fermi surface are at 300 K, without spin–orbit coupling. The plasma frequency is Drude's, unscreened. All electrons are taken to have one mean free path λ, which isn't calculated. Correlations that make electrons heavier are left out.", "These are the figures of the magnetic order that is given, and can change much with that order.", "The remaining notes are on the crystal's structure and ground state.", "r²SCAN puts the magnetic metals Cr, Fe and Co too low in energy beside many of their compounds, so one that has been made can seem unstable, most of all where that element is among its competing phases.", "r²SCAN can give a metal moments that are too large, or that the real one lacks, and can choose the wrong order."], "structure": {"cell": {"a": 4.138, "c": 20.405}, "sites": [["V", "3a", 0, 0, 0], ["V", "6c", 0, 0, 0.2459], ["Fe", "6c", 0, 0, 0.1208], ["Fe", "6c", 0, 0, 0.3728], ["Zn", "3b", 0, 0, 0.5]], "relaxed_in": "r²SCAN", "starting_structure": "a calculated one from the Alexandria database"}, "values": {"plasma_frequency_eV": 3.15, "rms_fermi_velocity_1e5_m_per_s": 2.43, "resistivity_times_mean_free_path_1e-16_ohm_m2": 13.6, "lowest_plasma_frequency_eV": 3.11, "highest_plasma_frequency_eV": 3.17, "resistivity_times_mean_free_path_along_best_axis_1e-16_ohm_m2": 13.1, "resistivity_times_mean_free_path_along_worst_axis_1e-16_ohm_m2": 14.7, "spin_polarisation_of_current_percent": 39}, "ground_state": {"method": "r²SCAN", "program": "dft", "energy_above_hull_meV_per_atom": 85, "magnetic_order": "ferrimagnetic"}, "notes_on_the_results": {"notes": ["The plasma frequency is 3.17 eV in the ab plane and 3.11 along c, with a root mean square of 3.15.", "The resistivity times λ is 13.1 × 10⁻¹⁶ Ω m² in the ab plane and 14.7 along c, with a harmonic mean of 13.6.", "The mean plasma frequency is 2.63 eV for the majority spin and 1.74 eV for the minority spin, which add in squares. In these sums the two spins have 0.33 and 0.49 states per eV and atom, with root-mean-square velocities of 3.19 and 1.73 × 10⁵ m/s. With one relaxation time, the current's spin polarisation is 39%, in favour of the majority spin."]}, "run_times": {"this_property": ["r²SCAN single point with band energies, 9 runs (8 atoms, 864 k-points, spin-polarised): from 16 s (bands at 98 k-points) to 25 s (bands at 320 k-points) on 16 vCPUs (AMD EPYC), summing to 2.9 min.", "BoltzTraP2, band interpolation and Boltzmann transport, 4 runs (8 atoms, 11 bands): from 6 s (512 irreducible k-points) to 19 s (1,513 irreducible k-points) on 4 vCPUs (AMD EPYC), summing to 39 s.", "Together these used 49 vCPU-minutes."]}}